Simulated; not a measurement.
{"formula": "CsK4Br5", "space_group": "Immm", "property": "spin–orbit splittings at the band edges", "method": {"name": "r²SCAN with spin–orbit coupling", "program": "dft", "known_error": "In our tests on 11 semiconductors with no atom heavier than tellurium, r²SCAN's split-off energies were typically 5% under the measured ones (in Carrier and Wei, arXiv:cond-mat/0403409), while its gaps are usually too narrow, and its spin splittings have had only one test against measurement (Sakano et al., arXiv:1205.3005)."}, "notes": ["The bands, and so the gap, were made self-consistent with spin–orbit coupling, with no atom moved.", "The crystal has an inversion, which with time reversal keeps every level twofold, so no band's spins are split.", "The remaining notes are on the crystal's structure and ground state.", "The gap of a halide in r²SCAN+rVV10 is typically 25 to 35% too narrow, by our tests."], "caution": "Some of these results are doubtful; see the notes after them.", "structure": {"cell": {"a": 4.691, "b": 6.745, "c": 23.736}, "sites": [["Cs", "2a", 0, 0, 0], ["K", "4i", 0, 0, 0.2056], ["K", "4i", 0, 0, 0.398], ["Br", "2d", 0.5, 0, 0.5], ["Br", "4j", 0.5, 0, 0.1116], ["Br", "4j", 0.5, 0, 0.302]], "relaxed_in": "r²SCAN+rVV10", "starting_structure": "a calculated one from the Alexandria database"}, "values": {"r²SCAN_gap_without_the_coupling_eV": 5.02, "r²SCAN_gap_with_the_coupling_eV": 4.87, "valence_top_at": "Γ", "conduction_bottom_at": "Γ", "valence_spin_splitting_meV": 0, "valence_spin_splitting_coefficient_α_eV_Å": 0, "conduction_spin_splitting_meV": 0, "conduction_spin_splitting_coefficient_α_eV_Å": 0}, "ground_state": {"method": "r²SCAN+rVV10", "program": "dft", "energy_above_hull_meV_per_atom": 24, "magnetic_order": "none"}, "notes_on_the_results": {"notes": ["Without the coupling, the valence edge at Γ has three levels within 26 meV. With it, the second pair of levels there lies 5.3 meV lower than the first, and the third 180 meV lower. The closest fit to one threefold level has a split-off energy of 177 meV. That doesn't count as a value, since without the coupling another level lies only 68 meV beyond them, and may be among those pairs.", "Without the coupling, the conduction edge isn't a threefold level that lies clear of the other bands, so it gets no split-off energy."]}, "run_times": {"this_property": ["r²SCAN single point, 2 runs (10 atoms): 8 s (25 k-points) and 17 s (120 k-points) on 4 vCPUs (Intel Xeon).", "r²SCAN single point with band energies, 2 runs (10 atoms, 25 k-points): 13 s (bands at 21 k-points) and 23 s (bands at 59 k-points) on 4 vCPUs (Intel Xeon).", "r²SCAN+SOC single point with band energies (10 atoms, 25 k-points, with a search for the band edges over many further k-points): 13 s on 16 vCPUs (Intel Xeon).", "Together these used 7.5 vCPU-minutes."]}}